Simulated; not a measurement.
{"formula": "Mn2CoSb", "space_group": "Imm2", "property": "plasma frequency and Fermi velocity", "method": {"name": "r²SCAN", "program": "The DFT code and BoltzTraP2 26.3.1", "known_error": "In our tests on 28 metals, its plasma frequencies missed the measured ones by 13% in the median and were mostly too high, most of all in the magnets Fe and FeSn, at 1.7 and 2.6 times the measured."}, "notes": ["BoltzTraP2 interpolated the bands from 729 irreducible k-points. The sums over the Fermi surface are at 300 K, without spin–orbit coupling. The plasma frequency is Drude's, unscreened. All electrons are taken to have one mean free path λ, which isn't calculated. Correlations that make electrons heavier are left out.", "These are the figures of the magnetic order that is given, and can change much with that order.", "The remaining notes are on the crystal's structure and ground state.", "r²SCAN puts the magnetic metals Cr, Fe and Co too low in energy beside many of their compounds, so one that has been made can seem unstable, most of all where that element is among its competing phases.", "r²SCAN can give a metal moments that are too large, or that the real one lacks, and can choose the wrong order.", "r²SCAN's large moments on Mn made several metals' volumes over 5% too large in our tests."], "caution": "The crystal's structure or ground state is in some doubt; see the notes after the results.", "values": {"plasma_frequency_eV": 2.41, "rms_fermi_velocity_1e5_m_per_s": 2.46, "resistivity_times_mean_free_path_1e-16_ohm_m2": 22.8, "lowest_plasma_frequency_eV": 1.89, "highest_plasma_frequency_eV": 2.96, "resistivity_times_mean_free_path_along_best_axis_1e-16_ohm_m2": 15.5, "resistivity_times_mean_free_path_along_worst_axis_1e-16_ohm_m2": 33.3}, "structure": {"cell": {"a": 3.857, "b": 3.98, "c": 7.893}, "sites": [["Mn", "2a", 0, 0, 0], ["Mn", "2b", 0, 0.5, 0.2524], ["Co", "2a", 0, 0, 0.5149], ["Sb", "2b", 0, 0.5, 0.7556]], "relaxed_in": "r²SCAN", "starting_structure": "a calculated one from the Materials Project"}, "ground_state": {"method": "r²SCAN", "program": "dft", "energy_above_hull_meV_per_atom": 215, "magnetic_order": "antiferromagnetic"}, "notes_on_the_results": {"notes": ["The plasma frequency is 2.96 eV along a, 2.26 along c and 1.89 along b, with a root mean square of 2.41.", "The resistivity times λ is 15.5 × 10⁻¹⁶ Ω m² along a, 27.1 along c and 33.3 along b, with a harmonic mean of 22.8.", "The remaining notes are on the crystal's structure and ground state.", "The crystal's relaxation began in space group F-43m with 4 atoms in the primitive cell, and didn't keep that symmetry.", "Against the structure on which the magnetic orders were first compared, the lowest one's relaxation strains the crystal by up to 23.7% and shifts atoms by up to 0.06 Å."]}, "run_times": {"this_property": ["r²SCAN single point with band energies, 5 runs (8 atoms, 770 k-points, spin-polarised): from 21 s (bands at 117 k-points) to 50 s (bands at 729 k-points) on 16 vCPUs (AMD EPYC), summing to 3.0 min.", "BoltzTraP2, band interpolation and Boltzmann transport, 3 runs (8 atoms, 12 bands): from 4 s (117 irreducible k-points) to 7 s (729 irreducible k-points) on 4 vCPUs (Intel Xeon), summing to 16 s.", "Together these used 48 vCPU-minutes."]}}